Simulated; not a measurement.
{"material": "amorphous B₅₀Si₅₀ oxynitride with 5% N", "nominal_atomic_percent": {"B": 18.47, "N": 3.15, "O": 59.91, "Si": 18.47}, "how_its_cells_were_made": "The learned potential PET-MAD-S 1.6 cooled 6 melts of about 102 atoms (starting temperature 4200 to 4500 K) at 120 K/ps, with its pressure corrected to DFT's, to 45% of their starting temperature, and then to 300 K in a few ps. VASP, in r²SCAN+rVV10 without spin, then relaxed each glass's atoms and volume at 0 K. Springs kept the hot anions from pairing. So fast a quench leaves more disorder than a real glass has, and the composition may really crystallise or unmix.", "caution": "Some of these results are doubtful; see the notes after them.", "cells": 6, "density": {"method": "The volume that VASP's r²SCAN+rVV10 gave after the learned potential's quench.", "known_error": "It was 4% from the measured density (root mean square) in 45 oxide glasses and dense films.", "g_per_cm3": 2.0}, "thermal_conductivity": {"method": "Calculated by the harmonic theory of Allen and Feldman, in r²SCAN+rVV10 without spin, by our plane-wave PAW DFT code. That relaxed each cell's atoms again at its volume, to 0.003 eV/Å, and found its force constants by perturbation theory, at 500 eV and Γ. They were interpolated to 4×4×4 wavevectors, with the long-ranged forces of the Born charges. A mode's diffusivity sums its couplings to the others by the heat flux, and we gave that sum's delta function a Gaussian's standard deviation of 1.7 to 1.8 meV, which is four spacings of the lower half of the modes. The modes have Bose–Einstein statistics, and the structure is frozen at every temperature. Anharmonicity, the long free paths of sound waves, any electrons' heat and a film's interfaces are left out.", "known_error": "It usually reads low, and it failed its check on films. For about 55 bulk oxide glasses at room temperature, it gave a median 0.8 of the measured value, and 0.65 to 1.1 for eight in ten. About a quarter of those were measured as diffusivities, which we multiplied by our own heat capacities. For 19 oxide and nitride films the median was 0.8 too, but that range was 0.5 to 1.6, and it predicted the changes between one laboratory's films no better than assuming none. In–Zn and In–Ga–Zn oxides read 0.45 to 0.75, and no oxide of Hf or Zr could be checked. Other temperatures are nearly unchecked, and the cold values can be much lower still, as Si₃N₄'s was at 100 K.", "numerical_tests": "In tests on three to fourteen oxide cells each, other k-points, a higher cutoff or HSE06 moved the value at 300 K by under 2%. Twice the atoms moved Al₂O₃'s by 2%, and SiO₂'s by −1 ± 8%. VASP's force constants, with our own sum, agreed within 3% in two cells.", "at_300_k_w_per_m_k": 0.705, "its_standard_error_over_the_cells": 0.02, "by_cell_at_300_k_w_per_m_k": {"1": 0.755, "2": 0.644, "3": 0.795, "4": 0.647, "5": 0.683, "6": 0.704}, "thermal_diffusivity_at_300_k_mm2_per_s": 0.444, "by_temperature_w_per_m_k": {"100 K": 0.349, "150 K": 0.478, "200 K": 0.574, "250 K": 0.647, "300 K": 0.705, "400 K": 0.789, "500 K": 0.847, "600 K": 0.888}}, "minimum_thermal_conductivity": {"method": "Cahill and Pohl's formula, for comparison, with the speeds of sound from Voigt's averages of VASP's r²SCAN+rVV10 elastic constants. For those a learned potential proposed how the ions follow a strain.", "known_error": "For about 75 oxides and nitrides, the value at 300 K was a median 1.0 times the measured one, and 0.7 to 1.6 for eight in ten. Such cells' Young's moduli average about a fifth under the measured ones, so the speeds are probably a tenth low.", "longitudinal_and_transverse_speeds_km_per_s": [4.84, 2.88], "at_300_k_w_per_m_k": 0.9, "at_high_temperature_w_per_m_k": 1.0}, "thermodynamics": {"method": "Our harmonic sums over the same r²SCAN+rVV10 modes of our DFT code, at constant volume.", "known_error": "They weren't checked against measurements. They leave out anharmonicity, expansion, the glass transition and the configurational entropy.", "heat_capacity_j_per_g_k": {"100 K": 0.296, "150 K": 0.446, "200 K": 0.578, "250 K": 0.694, "300 K": 0.794, "400 K": 0.956, "500 K": 1.07, "600 K": 1.16}, "vibrational_entropy_at_300_k_j_per_k_and_mole_of_atoms": 13.8, "zero_point_energy_mev_per_atom": 117.0}, "vibrations": {"method": "Our sums over the same harmonic r²SCAN+rVV10 modes and Allen–Feldman diffusivities of our DFT code, with the cells pooled. A participation ratio is 1 where all atoms share a mode's energy equally.", "known_error": "They weren't checked against measurements. In four cells of various glasses, VASP's wavenumbers agreed within about 5 cm⁻¹ (root mean square). So small a cell describes the lowest band poorly, and overstates a localised mode's participation ratio.", "columns": ["per cent of the modes", "their mean diffusivity in mm²/s", "per cent of the conductivity at 300 K", "their mean participation ratio at Γ", "per cent of the infrared intensity at Γ, by the Born charges of every cell"], "by_wavenumber_per_cm": {"0 to 100": [7.6, 0.694, 21.5, 0.43, 0.0], "100 to 200": [10.4, 0.59, 24.1, 0.4, 0.1], "200 to 300": [9.3, 0.512, 17.3, 0.41, 0.3], "300 to 400": [10.4, 0.424, 14.4, 0.43, 1.9], "400 to 500": [9.5, 0.323, 8.8, 0.41, 5.0], "500 to 600": [6.0, 0.274, 3.9, 0.37, 3.1], "600 to 700": [7.9, 0.26, 4.0, 0.24, 3.3], "700 to 800": [6.0, 0.289, 2.7, 0.27, 2.6], "800 to 900": [4.8, 0.165, 1.0, 0.22, 4.0], "900 to 1000": [4.4, 0.104, 0.4, 0.17, 5.8], "1000 to 1100": [5.5, 0.134, 0.5, 0.14, 16.1], "1100 to 1200": [5.3, 0.186, 0.5, 0.15, 15.4], "1200 to 1300": [3.0, 0.145, 0.2, 0.09, 12.3], "1300 to 1400": [5.1, 0.303, 0.4, 0.15, 19.6], "1400 to 1500": [3.7, 0.337, 0.2, 0.14, 7.8], "1500 to 1600": [0.6, 0.16, 0.0, 0.07, 1.0], "1600 to 1700": [0.1, 0.004, 0.0, 0.03, 0.1], "2000 to 2100": [0.3, 0.042, 0.0, 0.02, 1.6]}}, "dielectric_response": {"method": "Perturbation theory in r²SCAN+rVV10 by our DFT code, on a shifted 2×2×2 mesh, with the ions' part from the harmonic modes at Γ. One soft mode can dominate that part in a cell, so these are medians over every cell.", "known_error": "These weren't themselves checked against measurements. In 356 oxide cells both constants were a median 2% above those of a method in VASP, whose static constant erred by about 25% against measured oxides. That one was 1.6 to 1.8 times too high for five of nine films with much La or Zr, and only 0.4 to 0.6 of the four highest measured constants, those of Nb₂O₅, SrTa₂O₆, LaLuO₃ and a bismuth borate.", "electronic_dielectric_constant": 2.15, "static_dielectric_constant": 3.63, "mean_born_charges_e": {"B": 2.19, "N": -1.78, "O": -1.57, "Si": 3.23}}, "notes_on_the_results": {"caution": ["In these cells, as last relaxed in r²SCAN+rVV10 by our DFT code, boron has only two neighbours within 2 Å at 6 of 113 sites. The learned potential's fast quench often leaves such atoms, which a real glass needn't have. In r²SCAN+rVV10, cells with them typically have a harmonic mode at 1,800 to 2,100 cm⁻¹, which cells without them lack."]}, "run_times": ["r²SCAN+rVV10 relaxation, perturbation theory with a field and Allen–Feldman sums in our DFT code, 6 runs (100 to 103 atoms): 411 to 492 s each on 16 vCPUs (AMD EPYC)."]}